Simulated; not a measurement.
{"subject": "SiGe with Mn on 6.25% of the Si sites (1.5×10²¹ cm⁻³)", "series": ["Dopants on 6.25% of the Si sites of SiGe (1.5×10²¹ cm⁻³)", "Mn on Si in SiGe"], "host": {"name": "SiGe", "space_group": "F-43m", "conventional_vectors_ang": {"a": [5.547, 0.0, 0.0], "b": [0.0, 5.547, 0.0], "c": [0.0, 0.0, 5.547]}, "about": "Its lattice was relaxed beforehand in our DFT code, with r²SCAN. It's an ordered model of an alloy whose real crystals are usually disordered.", "conduction_edge_at": "0.83 of the way from Γ to X", "valence_edge_at": "Γ"}, "cell": {"about": "One neutral dopant in a periodic cell with the undoped lattice, so the dopants form an ordered array, all of them substitutional, with no pairs, clusters or compensating defects. It doesn't show whether so much can be dissolved, or how much of it would be active in a real sample. In particular, one neutral dopant can't form a negative DX centre by taking another's electron.", "formula": "Ge16Si15Mn", "nearest_dopants_apart_ang": 9.6, "vectors_ang": [[-5.547, 5.547, 5.547], [5.547, -5.547, 5.547], [5.547, 5.547, -5.547]]}, "structure": {"method": "r²SCAN in VASP 6.6.1 (our patched build), on a k-mesh of 3×3×3, through Γ, with our own optimiser. PBEsol first relaxed 7 starts with no symmetry in a cell of 64 atoms: the dopant on its site, with its neighbours moved out or in, with a bond broken in either of two ways, and shaken. r²SCAN then relaxed the lowest few there, each with the symmetry that it nearly had, and the best once more with no symmetry and a bond stretched. The lowest, and up to three others that might be lower at this concentration, were then relaxed in this cell. A form with less symmetry is taken only if it's lower by about 0.03 eV. In r²SCAN, a dopant whose valence differs from the replaced atom's began with a moment, and unless one is given lost it, or was lower without it. A hybrid's own relaxation, which wasn't run, might trap a carrier that this leaves free.", "known_error": "The search can miss a lower form for a dopant with two or more spare electrons. ", "site": "Si site, beside 4 Ge", "point_group": "-43m", "keeps_the_site's_symmetry": true, "dopant's_move_ang": 0.0, "bonds_ang": ["Ge 2.457", "Ge 2.457", "Ge 2.457", "Ge 2.457"], "moment_bohr_magnetons": 3.0, "the_replaced_atom's_bonds_ang": ["Ge 2.402", "Ge 2.402", "Ge 2.402", "Ge 2.402"], "atoms_near_the_dopant_ang": ["Mn 0.000 0.000 0.000", "Ge -1.418 1.418 1.418", "Ge -1.418 -1.418 -1.418", "Ge 1.418 1.418 -1.418", "Ge 1.418 -1.418 1.418", "Si 0.003 -2.781 2.781", "Si 0.003 2.781 -2.781", "Si -2.781 0.003 2.781", "Si 2.781 2.781 -0.003", "Si 2.781 -0.003 2.781", "Si -2.781 2.781 0.003", "Si -0.003 2.781 2.781", "Si -0.003 -2.781 -2.781", "Si 2.781 0.003 -2.781", "Si 2.781 -2.781 0.003", "Si -2.781 -0.003 -2.781", "Si -2.781 -2.781 -0.003"]}, "lattice_strain": {"method": "r²SCAN in VASP 6.6.1 (our patched build): the doped cell's stress, less the undoped cell's and corrected for the plane waves' cutoff and the forces left on its atoms, over the host's stiffness. This is the strain that would free the cell, to first order, averaged over the dopant's orientations. It includes the free carriers' own effect. The bands below are at the undoped lattice, and the gap's further change is the undoped host's under this strain, in r²SCAN.", "known_error": "Against measured lattices, for 17 dopants in Si, Ge, diamond, GaAs, GaSb and two oxides, the median error in the strain over the dopants' density was 0.25 Å³, or 9%, with every sign right, which passed our check. In those oxides, Nb's in SrTiO₃ was 1% too large, and Sn's in In₂O₃ 37% too small. It has no layered host.", "mean_linear_strain_percent": 0.199, "linear_strain_over_the_dopants'_density_ang3": 1.36, "gap's_further_change_eV": 0.009}, "bands": {"method": "Each method is a self-consistent run in VASP 6.6.1 (our patched build) on the structure above, with a Gaussian smearing of 0.08 eV and no spin–orbit coupling. Our own script unfolds its orbitals by projecting them on the host's Bloch states. A doped cell's band edge is where most of the weight of the host's edge state has gone, so the dopant's own states may lie in the gap beyond it. Where the dopant splits degenerate states, an edge or valley is the mean of those that fold onto one k-point of the cell. Changes are from the same cell with no dopant, and an edge's own shift is against the mean potential at the cores of the host's atoms beyond the dopant's neighbours. A share on an atom is that of the weight within all the atoms' spheres. Carriers count as free where over half of their orbital (or 35%, if that gives a whole number of them) lies on the host's few states nearest the edge, or nearly all on its nearest dozen, and the edge itself holds some. Two filled orbitals that share one such state evenly count as one. The plane waves reach 430 eV, with the PAW files Ge_GW, Mn_pv and Si_GW. Levels are from the doped cell's valence edge, and their ranges are over the k-points that were run. The dopant's own are the states with over a quarter of their weight on it, within the energies that were looked at. For these levels, an edge that isn't well defined is taken as the undoped cell's, aligned by the potential at the cores, or, in a cell with no free carriers or partly filled band, as its lowest empty level, if that is higher.", "known_error": "Which of a dopant's carriers are bound, and its own levels, weren't checked against measurements, and one dopant in a cell can't be a mixture of charge states. Mo on 6.25% of In₂O₃'s In sites has no free electrons here in HSE06, though measured Mo-doped films have 2 to 5×10²⁰ cm⁻³. In our tests on F in ZnO and Al in Si, a cutoff of 620 eV with finer grids moved the meta-GGAs' change of gap, Fermi level and mass by at most 1%. For Al in 54 atoms of Si, a finer k-mesh moved HSE06's by 3%, 1% and under 1%. The array's shape matters. For 147 dopants in two shapes of cell, scaled to one concentration, r²SCAN's change of gap differed by a median of 0.012 eV (28% of it), and for one in ten by over 0.04 eV, or more than its own size. ", "HSE06, a screened hybrid": {"k_mesh": "2×2×2, shifted off Γ", "spin": "It was started with a moment, and the array's moments are all parallel. An edge's level is the two spins' mean.", "outcome": "The dopant mixes so strongly with the host's valence band that its holes are neither clearly free nor clearly bound, so they are given no number, Fermi level or mass.", "moment_bohr_magnetons": {"cell": 3.0, "in_the_dopant's_sphere": 4.0, "in_its_neighbours'": -0.57}, "undoped_gap_eV": 1.091, "conduction_edge": {"shift_eV": 0.108, "weight_kept_percent": 89, "on_the_dopant_percent": 7.8, "minority_spin_over_majority_eV": -0.134}, "valence_edge": {"note": "It isn't well defined, since the dopant spreads its weight over levels that lie well apart.", "split_in_the_majority_spin_between": [{"shift_eV": -0.621, "weight_percent": 39}, {"shift_eV": 0.912, "weight_percent": 56}]}, "next_valleys": [{"band": "conduction", "at": "L", "from_the_edge_when_undoped_eV": 0.426, "change_eV": null}], "impurity_bands_in_the_gap": [{"spin": "majority", "range_at_its_few_k_points_eV": [0.03, 0.91], "on_the_dopant_percent": 17, "on_its_neighbours_percent": 37, "can_hold_electrons": 2}], "dopant's_own_levels": [{"shell": "d", "lies": "in the conduction band", "spin": "minority", "mean_eV": 2.19, "range_eV": [2.05, 2.32], "filled_percent": 0, "on_the_dopant_percent": 50}, {"shell": "d", "lies": "in the conduction band", "spin": "minority", "filled_percent": 0, "on_the_dopant_percent": 37}], "energies_looked_at_eV": [-0.9, 3.2], "notes": ["Its k-mesh is too coarse to give a wide band's mean level or filling, and may part one such band into several entries."]}, "r²SCAN, a meta-GGA": {"k_mesh": "6×6×6, shifted off Γ", "spin": "It was started with a moment, and the array's moments are all parallel. An edge's level is the two spins' mean.", "outcome": "The dopant mixes so strongly with the host's valence band that its holes are neither clearly free nor clearly bound, so they are given no number, Fermi level or mass.", "moment_bohr_magnetons": {"cell": 3.0, "in_the_dopant's_sphere": 3.69, "in_its_neighbours'": -0.46}, "undoped_gap_eV": 0.774, "conduction_edge": {"shift_eV": 0.109, "weight_kept_percent": 80, "on_the_dopant_percent": 14.0, "minority_spin_over_majority_eV": -0.174}, "valence_edge": {"note": "It isn't well defined, since the dopant spreads its weight over levels that lie well apart.", "split_in_the_majority_spin_between": [{"shift_eV": -0.606, "weight_percent": 39}, {"shift_eV": 0.782, "weight_percent": 55}]}, "next_valleys": [{"band": "conduction", "at": "L", "from_the_edge_when_undoped_eV": 0.421, "change_eV": null}], "impurity_bands_in_the_gap": [{"spin": "majority", "mean_eV": 0.26, "range_eV": [-0.05, 0.78], "filled_percent": 8, "on_the_dopant_percent": 22, "on_its_neighbours_percent": 33, "can_hold_electrons": 2}], "dopant's_own_levels": [{"shell": "d", "lies": "in the valence band", "spin": "majority", "mean_eV": -0.12, "range_eV": [-0.28, 0.09], "filled_percent": 73, "on_the_dopant_percent": 28}, {"shell": "d", "lies": "in the conduction band", "spin": "minority", "mean_eV": 1.68, "range_eV": [0.83, 3.32], "filled_percent": 0, "on_the_dopant_percent": 54}], "energies_looked_at_eV": [-0.9, 2.8]}, "TASK, a meta-GGA made for band gaps": {"k_mesh": "6×6×6, shifted off Γ", "spin": "It was started with a moment, and the array's moments are all parallel. An edge's level is the two spins' mean.", "outcome": "The dopant mixes so strongly with the host's valence band that its holes are neither clearly free nor clearly bound, so they are given no number, Fermi level or mass.", "moment_bohr_magnetons": {"cell": 3.02, "in_the_dopant's_sphere": 3.94, "in_its_neighbours'": -0.57}, "undoped_gap_eV": 1.106, "conduction_edge": {"shift_eV": 0.128, "weight_kept_percent": 87, "on_the_dopant_percent": 9.0, "minority_spin_over_majority_eV": -0.119}, "valence_edge": {"note": "It isn't well defined, since the dopant spreads its weight over levels that lie well apart.", "split_in_the_majority_spin_between": [{"shift_eV": -0.713, "weight_percent": 33}, {"shift_eV": 0.763, "weight_percent": 62}]}, "next_valleys": [{"band": "conduction", "at": "L", "from_the_edge_when_undoped_eV": 0.541, "change_eV": null}], "impurity_bands_in_the_gap": [{"spin": "majority", "mean_eV": 0.18, "range_eV": [-0.2, 0.76], "filled_percent": 10, "on_the_dopant_percent": 20, "on_its_neighbours_percent": 35, "can_hold_electrons": 2}], "dopant's_own_levels": [{"shell": "d", "lies": "in the conduction band", "spin": "minority", "mean_eV": 2.31, "range_eV": [1.5, 3.84], "filled_percent": 0, "on_the_dopant_percent": 51}], "energies_looked_at_eV": [-1.0, 3.2]}, "LAK, a meta-GGA made for gaps and bonding": {"k_mesh": "6×6×6, shifted off Γ", "spin": "It was started with a moment, and the array's moments are all parallel. An edge's level is the two spins' mean.", "outcome": "The dopant mixes so strongly with the host's valence band that its holes are neither clearly free nor clearly bound, so they are given no number, Fermi level or mass.", "moment_bohr_magnetons": {"cell": 3.0, "in_the_dopant's_sphere": 3.74, "in_its_neighbours'": -0.53}, "undoped_gap_eV": 1.112, "conduction_edge": {"shift_eV": 0.093, "weight_kept_percent": 79, "on_the_dopant_percent": 16.0, "split_in_the_minority_spin_between": [{"shift_eV": -0.001, "weight_percent": 78}, {"shift_eV": 0.498, "weight_percent": 7}], "minority_spin_over_majority_eV": -0.187}, "valence_edge": {"note": "It isn't well defined, since the dopant spreads its weight over levels that lie well apart.", "split_in_the_majority_spin_between": [{"shift_eV": -0.567, "weight_percent": 43}, {"shift_eV": 0.886, "weight_percent": 52}]}, "next_valleys": [{"band": "conduction", "at": "L", "from_the_edge_when_undoped_eV": 0.451, "change_eV": null}], "impurity_bands_in_the_gap": [{"spin": "majority", "mean_eV": 0.4, "range_eV": [0.12, 0.89], "filled_percent": 9, "on_the_dopant_percent": 23, "on_its_neighbours_percent": 35, "can_hold_electrons": 2}], "dopant's_own_levels": [{"shell": "d", "lies": "in the gap", "spin": "majority", "mean_eV": 0.05, "range_eV": [-0.1, 0.24], "filled_percent": 73, "on_the_dopant_percent": 28}, {"shell": "d", "lies": "in the conduction band", "spin": "minority", "mean_eV": 1.94, "range_eV": [1.14, 3.6], "filled_percent": 0, "on_the_dopant_percent": 56}], "energies_looked_at_eV": [-0.9, 3.1]}}, "run_times": ["PBEsol relaxation of a doped cell in VASP, 7 runs (64 atoms): 481 to 2,027 s each on 8 vCPUs (AMD EPYC, Intel Xeon).", "r²SCAN relaxation of a doped cell in VASP, 2 runs (64 atoms): 1,298 to 1,955 s each on 16 vCPUs (Intel Xeon).", "r²SCAN relaxation of a doped cell in VASP (64 atoms): 2,232 s on 32 vCPUs (AMD EPYC).", "r²SCAN relaxation of a doped cell in VASP (32 atoms): 448 s on 8 vCPUs (AMD EPYC).", "r²SCAN stress of the doped cell in VASP (32 atoms): 768 s on 16 vCPUs (Intel Xeon).", "r²SCAN stress of the undoped cell in VASP (32 atoms): 654 s on 8 vCPUs (AMD EPYC).", "r²SCAN bands of the doped cell in VASP (32 atoms): 708 s on 16 vCPUs (AMD EPYC).", "r²SCAN bands of the undoped cell in VASP (32 atoms): 297 s on 16 vCPUs (AMD EPYC).", "r²SCAN bands of the undoped cell with carriers in a uniform background in VASP (32 atoms): 291 s on 16 vCPUs (AMD EPYC).", "TASK bands of the doped cell in VASP (32 atoms): 637 s on 16 vCPUs (AMD EPYC).", "TASK bands of the undoped cell in VASP (32 atoms): 345 s on 16 vCPUs (AMD EPYC).", "TASK bands of the undoped cell with carriers in a uniform background in VASP (32 atoms): 183 s on 16 vCPUs (AMD EPYC).", "LAK bands of the doped cell in VASP (32 atoms): 659 s on 16 vCPUs (Intel Xeon).", "LAK bands of the undoped cell in VASP (32 atoms): 253 s on 16 vCPUs (AMD EPYC).", "LAK bands of the undoped cell with carriers in a uniform background in VASP (32 atoms): 303 s on 16 vCPUs (AMD EPYC).", "HSE06 bands of the doped cell in VASP (32 atoms): 1,237 s on 32 vCPUs (AMD EPYC).", "HSE06 bands of the undoped cell in VASP (32 atoms): 906 s on 16 vCPUs (AMD EPYC).", "HSE06 bands of the undoped cell with carriers in a uniform background in VASP (32 atoms): 771 s on 16 vCPUs (AMD EPYC)."]}